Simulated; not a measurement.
{"formula": "ScMgAuIn", "space_group": "F-43m", "property": "optical response and colour of a metal", "method": {"name": "r²SCAN", "program": "dft", "known_error": "In our tests on 21 metals, its reflectance near 633 nm missed the measured one by 4 percentage points in the median, but by 19 to 28 in copper, TiN and AuAl₂, and in an earlier test by 38 in VN."}, "notes": ["The spectrum is that of independent particles, without local fields or spin–orbit coupling. The free electrons' damping isn't calculated, but taken as 0.1 eV. The transitions between bands are smeared by 0.1 eV, and their lifetimes, which would smooth peaks and dips, are left out.", "A reflectance is a flat surface's at normal incidence, and the colour is that of its mirror reflection in daylight. They and ε are means over polarisations. The film is free-standing and has that mean ε, and the sunlight is AM1.5G. The sphere is far smaller than the wavelength, and a value for a range is a mean over photon energy. The dip is the lowest clear local minimum from 390 to 750 nm, and its place is only rough.", "r²SCAN puts the filled d bands of Au too high, so any transitions from them begin too low, in a true metal by some tenths of an eV.", "The lowest plasmon is taken as the first energy at which ε₁ rises through zero with an ε₂ under 2, or under 5 if that zero is sharp. The strongest peak of energy loss can lie far higher. Over 8 eV ε₁ often grazes zero, so the plasmon can be many eV wide, and another zero could have counted. Its energy hasn't been tested against measurement."], "values": {"unscreened_plasma_energy_of_free_electrons_eV": 5.55, "lowest_plasmon_eV": 12.22, "interband_onset_eV": null, "reflectance_percent": {"450 nm": 54, "550 nm": 42, "633 nm": 46, "650 nm": 47}, "permittivity_at_633_nm": {"ε1": -0.08, "ε2": 12}, "dip_in_reflectance": {"wavelength_nm": 570, "reflectance_percent": 39}, "interband_ε2": {"0.5 eV": 19, "0.75 eV": 35, "1 eV": 36, "1.25 eV": 22, "1.5 eV": 14, "2 eV": 11, "3 eV": 17, "5 eV": 6.0}, "plasmonic_quality_−ε1/ε2_at_633_nm": 0.01, "colour_CIELAB": {"L*": 72, "a*": 2, "b*": -10, "C*": 10}, "sunlight_absorbed_by_an_opaque_piece_percent": 40, "daylight_through_a_10_nm_film_percent": 31, "absorption_of_a_small_sphere_in_water_um2_per_um3": {"400 to 700 nm": 15, "700 to 1350 nm": 7.0}, "mean_interband_ε2_from_800_to_2500_nm": 27}, "structure": {"cell": {"a": 6.83}, "sites": [["Sc", "4a", 0, 0, 0], ["Mg", "4b", 0.5, 0.5, 0.5], ["Au", "4c", 0.25, 0.25, 0.25], ["In", "4d", 0.75, 0.75, 0.75]], "relaxed_in": "r²SCAN", "starting_structure": "a calculated one from the Alexandria database"}, "ground_state": {"method": "r²SCAN", "program": "dft", "energy_above_hull_meV_per_atom": 46, "magnetic_order": "none"}, "notes_on_the_results": {"notes": ["The mean ε₁ first rises through zero at 1.97 eV, but with an ε₂ of 12 that is too damped to count as a plasmon. The lowest zero that is sharp, or has little loss, is the plasmon at 12.22 eV.", "Up to 8 eV, the mean ε₂ of the transitions between bands has local peaks of 36 at 0.9 eV, 20 at 2.6 eV and 7.3 at 5.7 eV. It is already over 1 at 0.3 eV, the lowest energy that is looked at, so no onset is given. A clear window, in which it stays under 1 just above the plasmon, is looked for only where the plasmon lies under 5 eV.", "Between 0.5 and 5 eV, a small sphere of it in water absorbs with its most prominent peak at 2.04 eV, where its cross-section for each volume is 16 μm² per μm³ and ε is 1.0 + 12i. By 5 eV that cross-section has risen further, to 82. The sphere's plasmon needs ε₁ near −3.5 and a small ε₂."]}, "run_times": {"this_property": ["r²SCAN single point with independent-particle optics (4 atoms, 9×9×9 k-mesh, 56 bands, k·p interpolation between the k-points): 25 s on 4 vCPUs (AMD EPYC)."]}}